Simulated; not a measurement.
{"formula": "InAs", "space_group": "F-43m", "property": "an insulator's gap by self-consistent GW, the same whatever the starting functional", "method": {"name": "QSGW, starting from the crystal as relaxed in r²SCAN+rVV10", "program": "VASP 6.6.1; our DFT code", "as_run": ["QSGW, by VASP on top of our DFT code's G₀W₀, on the structure that r²SCAN+rVV10 relaxed in our DFT code, without spin–orbit coupling or phonons. Starting from HSE06, the levels and orbitals are iterated in both G and the screening."], "by_quantity": ["band gap, least direct gap: QSGW"], "in_general": "Quasiparticle self-consistent GW iterates the levels and orbitals until they reproduce themselves, so it doesn't depend on the starting functional. Its screening lacks the attraction between electrons and holes and is too weak, so its gaps were 0.55 eV wider than measured ones on average over 154 crystals (Großmann and colleagues, 2025). Spin–orbit coupling and phonons, which both narrow gaps, are left out. Our DFT code calculates the first step and VASP the further cycles. Our own scripts extrapolate the first step in plane waves and k-points, add the cycles' change, corrected for their coarse mesh, and interpolate onto denser bands."}, "notes": ["QSGW, by VASP on top of our DFT code's G₀W₀, on the structure that r²SCAN+rVV10 relaxed in our DFT code, without spin–orbit coupling or phonons. Starting from HSE06, the levels and orbitals are iterated in both G and the screening.", "Spin–orbit coupling on In can narrow the gap by tenths of an eV or more where its p or d states form a band edge, above all a degenerate one."], "values": {"band_gap_by_QSGW_in_eV": 0.54, "least_direct_gap_by_QSGW_in_eV": 0.54}, "structure": {"cell": {"a": 6.083}, "sites": [["In", "4a", 0, 0, 0], ["As", "4c", 0.25, 0.25, 0.25]], "relaxed_in": "r²SCAN+rVV10", "starting_structure": "a measured one from the Crystallography Open Database"}, "notes_on_the_results": {"notes": ["Band gap by QSGW: 0.54 eV, direct, at Γ.", "Between the two edge states HSE06 gives a gap of 0.43 eV, one step of GW from it gives 0.51 and QSGW gives 0.54.", "Convergence: the first step is our DFT code's, extrapolated in its k-mesh and basis. What the cycles add to it is VASP's, on 64 k-points with the screening cut off at 100 eV. A cutoff of 180 eV with more empty bands iterated, on a coarser mesh, changes that by −0.04 eV, which is included. The numerical error is about ±0.08 eV, its largest part from the first step's extrapolations."], "on_the_method": {"caveats": ["The numerical error is about ±0.08 eV, its largest part from the first step's extrapolations."], "uncertainty_of_the_calculation": {"band gap": "0.08 eV"}}}, "run_times": {"this_calculation": ["Our DFT code, G₀W₀@HSE06 quasiparticle energies with their ground state, 3 runs (2 atoms, 142 bands, 100 eV screening cutoff): from 24 s (2×2×2 k-mesh) to 9.2 min (7×7×7 k-mesh) on 4 vCPUs (Intel Xeon), summing to 12 min.", "Our DFT code, G₀W₀@HSE06 quasiparticle energies with their ground state, 3 runs (2 atoms, 2×2×2 k-mesh): from 72 s (554 bands, 260 eV screening cutoff) to 4.1 min (1,896 bands, 600 eV screening cutoff) on 16 vCPUs (Intel Xeon), summing to 6.6 min.", "Our DFT code, r²SCAN+rVV10 single point with band energies, 2 runs (2 atoms, 7×7×7 k-mesh): 2 s (bands at 3 k-points) and 7 s (bands at 19 k-points) on 4 vCPUs (Intel Xeon)."]}}